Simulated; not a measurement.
{"material": "amorphous Zr₀.₆Sn₀.₄O₂ on GaN", "family": "amorphous insulators on GaN and silicon carbide", "design": {"channel": "GaN", "host": "Zr", "guest": "Sn", "share": 0.4, "nitrogen": 0}, "what": "one cell of amorphous Zr₀.₆Sn₀.₄O₂", "formula": "Sn14Zr21O70", "method": "Quenched from the melt with the learned potential PET-MAD, which also gave the vibrations, and relaxed with its cell in r²SCAN (our DFT code). The gap with vibrations is from one snapshot, so its difference from the gap at rest is noisy. A gap is at Γ. It passes over one filled level for every 20 anions, and up to as many empty ones that are spread over fewer than ten atoms. The optical permittivity is from r²SCAN in VASP.", "check_against_measurements": {"summary": "Barriers for holes were compared with 18 photoemission values from three groups, mostly of simple oxides on GaN. A change of insulator within one group's values was 0.63 eV off, against 1.03 eV for predicting no change, but among the metal oxides alone it was hardly better than predicting no change. Barriers for electrons failed the same check (1.6 eV off, no better than no change), and oxynitrides, the interface's own dipole and the other properties are unchecked.", "properties": {"barrier for holes": {"bar": "missed, with an error in a change of 0.63 eV, where 0.5 was allowed and predicting no change gives 1.03", "least_change_taken_as_resolved": "0.65 eV"}}, "failed": {"barrier for electrons": "an error in a change of 1.63 eV, against a bar of 0.50 and 1.60 for predicting no change"}}, "known_limit": "Against 12 measured cases on GaN and SiC, ten of this method's conduction edges were within about 0.8 eV, as often high as low. MgO's was about 3 eV too low, and that of an oxide of Al and Ti 1.5 eV too high. So a change in the barrier for electrons between insulators was no better than predicting none.", "caveats": ["By our own rule, a cell is partly crystallised if its cations' strongest Bragg peak is over half a perfect crystal's. Glassy ones have 0.15 to 0.4 of it, and some lie between.", "The hybrid's gaps of these glasses can miss those of real films by about 2 eV either way. Silica's is 9.9 eV against a measured 8.9 (Afanas'ev and Stesmans, 2000), and MgO's barriers on GaN are 2.3 eV for holes and 0.1 for electrons, against a measured 1.2 and 2.8 (Supardan and colleagues, 2019)."], "quench_ps": 14.7, "partly_crystallised": false, "density_g_cm3": 5.719, "optical_permittivity_zz": 4.316, "gap_ev": {"r2scan": 2.913, "hse06": 3.933, "dielectric_dependent_pbe0": 4.508, "dielectric_dependent_pbe0_with_vibrations": 4.395}, "cations": {"Sn": {"anions_around": 5.429, "median_bond_angstrom": 2.062}, "Zr": {"anions_around": 6.81, "median_bond_angstrom": 2.163}}, "largest_force_left_ev_angstrom": 0.039, "structure_from_learned_potential": {"lattice_angstrom": [[11.073, 0.0, 0.0], [0.0, 11.073, 0.0], [0.0, 0.0, 11.073]], "sites_fractional": [["O", 0.6277, 0.1078, 0.0044], ["Sn", 0.6306, 0.7465, 0.0333], ["Zr", 0.5008, 0.2341, 0.0098], ["O", 0.4724, 0.8172, 0.0635], ["Sn", 0.0539, 0.4574, 0.0442], ["Sn", 0.3328, 0.2235, 0.5813], ["O", 0.4341, 0.1826, 0.1842], ["O", 0.0832, 0.0827, 0.7997], ["O", 0.894, 0.5445, 0.5594], ["O", 0.6928, 0.727, 0.2098], ["O", 0.5427, 0.3429, 0.8514], ["O", 0.724, 0.9042, 0.0412], ["O", 0.0659, 0.1341, 0.4464], ["Zr", 0.9455, 0.4701, 0.7352], ["O", 0.6834, 0.3117, 0.598], ["Zr", 0.2339, 0.5047, 0.5536], ["Sn", 0.724, 0.9844, 0.8811], ["Zr", 0.0681, 0.8726, 0.103], ["Sn", 0.013, 0.1729, 0.2851], ["Sn", 0.5426, 0.5616, 0.3696], ["O", 0.0146, 0.7413, 0.7104], ["O", 0.3683, 0.9403, 0.5264], ["O", 0.9921, 0.5463, 0.9053], ["O", 0.2938, 0.5995, 0.8915], ["O", 0.1974, 0.8859, 0.7673], ["Sn", 0.6671, 0.4753, 0.9249], ["Zr", 0.2005, 0.6307, 0.2978], ["O", 0.8879, 0.9019, 0.8264], ["O", 0.5932, 0.9607, 0.2456], ["Zr", 0.2742, 0.0704, 0.1434], ["O", 0.1198, 0.5233, 0.7035], ["O", 0.3881, 0.384, 0.0794], ["O", 0.666, 0.3573, 0.0657], ["O", 0.0588, 0.8796, 0.5179], ["O", 0.937, 0.0054, 0.0723], ["Zr", 0.7507, 0.0449, 0.1598], ["O", 0.2856, 0.6733, 0.6488], ["Zr", 0.1961, 0.9815, 0.4334], ["Zr", 0.3867, 0.7615, 0.5298], ["O", 0.5285, 0.7496, 0.3749], ["O", 0.2014, 0.072, 0.5943], ["O", 0.9207, 0.0887, 0.6457], ["O", 0.4904, 0.4036, 0.3167], ["Zr", 0.0714, 0.2073, 0.6429], ["Zr", 0.5196, 0.1069, 0.3535], ["O", 0.4977, 0.1546, 0.5562], ["O", 0.3792, 0.59, 0.4576], ["O", 0.3786, 0.6378, 0.2121], ["O", 0.7243, 0.4924, 0.3153], ["Zr", 0.9044, 0.7254, 0.8946], ["O", 0.9139, 0.3246, 0.5981], ["O", 0.6318, 0.5393, 0.5356], ["O", 0.8303, 0.1369, 0.8901], ["O", 0.8847, 0.3142, 0.3561], ["O", 0.272, 0.7938, 0.371], ["Zr", 0.9608, 0.7159, 0.5185], ["O", 0.3482, 0.2077, 0.3985], ["Sn", 0.268, 0.0489, 0.8331], ["Zr", 0.862, 0.6519, 0.1994], ["O", 0.9865, 0.2883, 0.7945], ["O", 0.8274, 0.9636, 0.2997], ["O", 0.8602, 0.7207, 0.3674], ["Zr", 0.5304, 0.9912, 0.6348], ["O", 0.0828, 0.2907, 0.0153], ["O", 0.2558, 0.8734, 0.1335], ["O", 0.1121, 0.6235, 0.464], ["O", 0.913, 0.4728, 0.1567], ["O", 0.3953, 0.3978, 0.6086], ["O", 0.2689, 0.2157, 0.7516], ["O", 0.7671, 0.6162, 0.0005], ["Sn", 0.1813, 0.6983, 0.7961], ["Zr", 0.0228, 0.9346, 0.7007], ["Zr", 0.33, 0.3379, 0.2606], ["O", 0.3559, 0.1252, 0.9786], ["O", 0.6691, 0.191, 0.2687], ["O", 0.6717, 0.8001, 0.847], ["O", 0.678, 0.0641, 0.7266], ["O", 0.7827, 0.7911, 0.5662], ["O", 0.5424, 0.5822, 0.0132], ["O", 0.9058, 0.7714, 0.0742], ["O", 0.1938, 0.5271, 0.1264], ["O", 0.2253, 0.4538, 0.3561], ["O", 0.0849, 0.7652, 0.9426], ["Zr", 0.7076, 0.853, 0.3723], ["Sn", 0.5562, 0.4152, 0.6763], ["Sn", 0.4114, 0.8285, 0.2307], ["Zr", 0.0001, 0.1437, 0.9598], ["O", 0.0557, 0.7107, 0.2246], ["O", 0.6219, 0.9868, 0.466], ["O", 0.7803, 0.3891, 0.81], ["O", 0.886, 0.2023, 0.1514], ["O", 0.5879, 0.5645, 0.7717], ["O", 0.1782, 0.33, 0.5572], ["Sn", 0.7718, 0.3413, 0.2102], ["Sn", 0.6799, 0.6994, 0.6854], ["O", 0.1519, 0.0283, 0.0029], ["O", 0.8231, 0.618, 0.7651], ["Sn", 0.3656, 0.5603, 0.0445], ["O", 0.43, 0.0009, 0.7769], ["Zr", 0.7952, 0.415, 0.4851], ["Zr", 0.8058, 0.2158, 0.7224], ["O", 0.5378, 0.7962, 0.6274], ["O", 0.1077, 0.0047, 0.2556], ["O", 0.1804, 0.2206, 0.2138], ["O", 0.3643, 0.9965, 0.2984]]}, "structure_after_r2scan": {"lattice_angstrom": [[10.974, 0.124, 0.115], [0.124, 11.085, 0.032], [0.115, 0.032, 11.214]], "sites_fractional": [["O", 0.6276, 0.1081, 0.0039], ["Sn", 0.6308, 0.7496, 0.0345], ["Zr", 0.499, 0.235, 0.0095], ["O", 0.4728, 0.8256, 0.0676], ["Sn", 0.0555, 0.456, 0.0419], ["Sn", 0.3451, 0.2364, 0.5751], ["O", 0.4329, 0.1813, 0.1808], ["O", 0.0843, 0.0817, 0.8048], ["O", 0.8934, 0.5411, 0.5621], ["O", 0.693, 0.7253, 0.2078], ["O", 0.5421, 0.3483, 0.8547], ["O", 0.7256, 0.9039, 0.0395], ["O", 0.0737, 0.1417, 0.4452], ["Zr", 0.9467, 0.469, 0.7355], ["O", 0.6843, 0.3108, 0.6025], ["Zr", 0.2326, 0.5085, 0.553], ["Sn", 0.7251, 0.987, 0.8817], ["Zr", 0.0661, 0.8715, 0.1023], ["Sn", 0.0158, 0.1812, 0.2873], ["Sn", 0.544, 0.557, 0.374], ["O", 0.0223, 0.7445, 0.7103], ["O", 0.3642, 0.944, 0.5254], ["O", 0.9915, 0.5425, 0.9042], ["O", 0.2952, 0.5925, 0.8904], ["O", 0.2042, 0.8814, 0.7751], ["Sn", 0.6665, 0.4783, 0.9281], ["Zr", 0.1969, 0.6319, 0.3], ["O", 0.8883, 0.9013, 0.8254], ["O", 0.5974, 0.9597, 0.2449], ["Zr", 0.2721, 0.0717, 0.1425], ["O", 0.1219, 0.5236, 0.7042], ["O", 0.3882, 0.3866, 0.0817], ["O", 0.6682, 0.3586, 0.0662], ["O", 0.0481, 0.8743, 0.5104], ["O", 0.9349, 0.004, 0.0673], ["Zr", 0.7557, 0.041, 0.1589], ["O", 0.2881, 0.6731, 0.6464], ["Zr", 0.1865, 0.9777, 0.4347], ["Zr", 0.3879, 0.7653, 0.5276], ["O", 0.5273, 0.7465, 0.374], ["O", 0.1689, 0.0406, 0.6027], ["O", 0.9225, 0.0893, 0.648], ["O", 0.4907, 0.4035, 0.3163], ["Zr", 0.0763, 0.203, 0.6419], ["Zr", 0.52, 0.1014, 0.3502], ["O", 0.5045, 0.1537, 0.5514], ["O", 0.3775, 0.5913, 0.4557], ["O", 0.3722, 0.641, 0.2092], ["O", 0.723, 0.4883, 0.3175], ["Zr", 0.9089, 0.7273, 0.8949], ["O", 0.9168, 0.3227, 0.5989], ["O", 0.6304, 0.5326, 0.5352], ["O", 0.8301, 0.1391, 0.8889], ["O", 0.8854, 0.3127, 0.3548], ["O", 0.2688, 0.7946, 0.3728], ["Zr", 0.9529, 0.7158, 0.523], ["O", 0.3514, 0.2079, 0.3974], ["Sn", 0.2687, 0.0439, 0.8361], ["Zr", 0.8637, 0.6507, 0.2012], ["O", 0.9875, 0.2869, 0.7926], ["O", 0.8302, 0.9547, 0.2947], ["O", 0.8543, 0.7105, 0.3712], ["Zr", 0.5351, 0.9926, 0.635], ["O", 0.0865, 0.2901, 0.0101], ["O", 0.2516, 0.8739, 0.1369], ["O", 0.11, 0.624, 0.4659], ["O", 0.9129, 0.4717, 0.1559], ["O", 0.4004, 0.4037, 0.6151], ["O", 0.2664, 0.1992, 0.7316], ["O", 0.766, 0.6188, 0.9957], ["Sn", 0.1865, 0.697, 0.7962], ["Zr", 0.0327, 0.9351, 0.696], ["Zr", 0.3323, 0.3384, 0.2596], ["O", 0.3534, 0.1306, 0.9748], ["O", 0.6698, 0.188, 0.2675], ["O", 0.6623, 0.8085, 0.8486], ["O", 0.678, 0.0659, 0.7275], ["O", 0.7788, 0.793, 0.5688], ["O", 0.539, 0.5874, 0.0139], ["O", 0.9078, 0.7666, 0.0745], ["O", 0.1886, 0.5306, 0.1259], ["O", 0.2257, 0.4551, 0.3545], ["O", 0.0886, 0.7609, 0.9446], ["Zr", 0.7067, 0.8488, 0.3683], ["Sn", 0.5615, 0.4215, 0.6828], ["Sn", 0.4057, 0.8262, 0.2313], ["Zr", 0.9993, 0.1456, 0.9588], ["O", 0.0528, 0.7162, 0.2301], ["O", 0.6203, 0.9812, 0.4634], ["O", 0.7786, 0.395, 0.8079], ["O", 0.889, 0.2017, 0.1528], ["O", 0.589, 0.5705, 0.7743], ["O", 0.1833, 0.331, 0.5575], ["Sn", 0.7691, 0.3393, 0.2113], ["Sn", 0.6794, 0.7083, 0.6951], ["O", 0.154, 0.0283, 0.0047], ["O", 0.8282, 0.6267, 0.7634], ["Sn", 0.3618, 0.5617, 0.0453], ["O", 0.4334, 0.0003, 0.7774], ["Zr", 0.7975, 0.414, 0.4884], ["Zr", 0.8076, 0.2157, 0.7222], ["O", 0.5352, 0.7974, 0.6276], ["O", 0.1033, 0.0117, 0.2543], ["O", 0.1815, 0.2266, 0.2129], ["O", 0.3632, 0.9961, 0.2949]]}, "run_times": ["r²SCAN and HSE06 on the channel's crystal in our DFT code (4 atoms): 11 s on 16 vCPUs (Intel Xeon).", "melt, quench and vibrations of the glass with PET-MAD, 6 runs (105 atoms): 2,635 to 2,782 s each on 4 vCPUs (AMD EPYC).", "r²SCAN relaxation of the glass in our DFT code, 6 runs (105 atoms): 156 to 496 s each on 16 vCPUs (AMD EPYC, Intel Xeon).", "levels of the glass in our DFT code, once with HSE06 and twice with dielectric-dependent PBE0, 6 runs (105 atoms): 268 to 823 s each on 16 vCPUs (AMD EPYC, Intel Xeon).", "melt and quench of the insulator on the channel with PET-MAD, 10 runs (282 atoms): 1,412 to 3,982 s each on 16 vCPUs (AMD EPYC).", "r²SCAN relaxation of the stack in our DFT code, 10 runs (372 atoms): 296 to 666 s each on 16 vCPUs (AMD EPYC, Intel Xeon)."]}